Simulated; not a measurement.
{"formula": "Ni2RuAl3", "space_group": "P4/mmm", "property": "Bader charges", "method": {"name": "r²SCAN, with Bader's analysis of the density", "program": "our DFT code", "known_error": "In our tests on over 100 crystals, our DFT code's and VASP's mean charges of an element differed by 0.01 e in the median, and by about 0.3 e at most, in perchlorates, where our DFT code's match a calculation with all the electrons."}, "notes": ["Sites are numbered by element in the order of the structure's list, and are given only where an element's atoms differ by 0.05 e or more.", "A Bader charge is not an oxidation state: in a salt it's usually smaller, and in an alloy it also counts how the atoms share the space.", "Our own script averages the atoms' charges, and gives any maximum of the density on a bond between two like atoms of a non-metal or metalloid to those atoms.", "Electrons between the atoms, as in an electride, count as an atom's unless the density has a maximum there."], "structure": {"cell": {"a": 2.969, "c": 8.393}, "sites": [["Ni", "2g", 0, 0, 0.3412], ["Ru", "1a", 0, 0, 0], ["Al", "1d", 0.5, 0.5, 0.5], ["Al", "2h", 0.5, 0.5, 0.1685]], "relaxed_in": "r²SCAN", "starting_structure": "a calculated one from the Alexandria database"}, "values": {"mean_charges_e": {"Ni": -1.61, "Ru": -2.54, "Al": 1.92}, "charges_of_unlike_sites_e": {"Al1": 1.78, "Al2": 1.99}, "mean_basin_volumes_Å3": {"Ni": 17.3, "Ru": 22.4, "Al": 5.6}}, "ground_state": {"method": "r²SCAN", "program": "our DFT code", "energy_above_hull_meV_per_atom": 33, "magnetic_order": "none"}, "run_times": {"this_property": ["Our DFT code, r²SCAN single point with Bader charges (6 atoms, 1,152 k-points): 15 s on 4 vCPUs (AMD EPYC)."]}}